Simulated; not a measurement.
{"formula": "LaSc4Te6", "space_group": "Cmcm", "property": "plasma frequency and Fermi velocity", "method": {"name": "r²SCAN+rVV10", "program": "The DFT code and BoltzTraP2 26.3.1", "known_error": "In our tests on 28 metals, its plasma frequencies missed the measured ones by 13% in the median and were mostly too high, most of all in the magnets Fe and FeSn, at 1.7 and 2.6 times the measured."}, "notes": ["BoltzTraP2 interpolated the bands from 1251 irreducible k-points. The sums over the Fermi surface are at 300 K, without spin–orbit coupling. The plasma frequency is Drude's, unscreened. All electrons are taken to have one mean free path λ, which isn't calculated. Correlations that make electrons heavier are left out."], "values": {"plasma_frequency_eV": 2.45, "rms_fermi_velocity_1e5_m_per_s": 3.6, "resistivity_times_mean_free_path_1e-16_ohm_m2": 31.2, "lowest_plasma_frequency_eV": 0.87, "highest_plasma_frequency_eV": 2.95, "resistivity_times_mean_free_path_along_best_axis_1e-16_ohm_m2": 21.9, "resistivity_times_mean_free_path_along_worst_axis_1e-16_ohm_m2": 199}, "structure": {"cell": {"a": 4.196, "b": 13.658, "c": 21.386}, "sites": [["La", "4c", 0, 0.1542, 0.25], ["Sc", "8f", 0, 0.0931, 0.6226], ["Sc", "8f", 0, 0.3557, 0.5357], ["Te", "4a", 0, 0, 0], ["Te", "4c", 0, 0.8303, 0.25], ["Te", "8f", 0, 0.2663, 0.0898], ["Te", "8f", 0, 0.455, 0.658]], "relaxed_in": "r²SCAN+rVV10", "starting_structure": "a calculated one from the Alexandria database"}, "ground_state": {"method": "r²SCAN+rVV10", "program": "dft", "energy_above_hull_meV_per_atom": 38, "magnetic_order": "none"}, "notes_on_the_results": {"notes": ["The plasma frequency is 2.95 eV along a, 2.92 along b and 0.87 along c, with a root mean square of 2.45. On their own k-mesh, these sums have 0.49 states per eV and atom at the Fermi level.", "The resistivity times λ is 21.9 × 10⁻¹⁶ Ω m² along b, 22.0 along a and 199 along c, with a harmonic mean of 31.2."]}, "run_times": {"this_property": ["r²SCAN+rVV10 single point with band energies, 10 runs (22 atoms, 80 k-points): from 51 s (bands at 44 k-points) to 4.0 min (bands at 320 k-points) on 16 vCPUs (Intel Xeon), summing to 25 min.", "BoltzTraP2, band interpolation and Boltzmann transport, 5 runs (22 atoms, 12 bands): from 2 s (88 irreducible k-points) to 10 s (1,251 irreducible k-points) on 4 vCPUs (AMD EPYC), summing to 21 s.", "Together these used 6.8 vCPU-hours."]}}